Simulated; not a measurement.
{"formula": "CsNaCeF6", "space_group": "P-31c", "property": "spin–orbit splittings at the band edges", "method": {"name": "r²SCAN with spin–orbit coupling", "program": "dft", "known_error": "In our tests on 11 semiconductors with no atom heavier than tellurium, r²SCAN's split-off energies were typically 5% under the measured ones (in Carrier and Wei, arXiv:cond-mat/0403409), while its gaps are usually too narrow, and its spin splittings have had only one test against measurement (Sakano et al., arXiv:1205.3005)."}, "notes": ["The bands, and so the gap, were made self-consistent with spin–orbit coupling, with no atom moved.", "The crystal has an inversion, which with time reversal keeps every level twofold, so no band's spins are split.", "Coordinates of k are in the reciprocal axes of the conventional cell.", "The remaining notes are on the crystal's structure and ground state.", "The gap of a halide in r²SCAN is typically 25 to 35% too narrow, by our tests."], "structure": {"cell": {"a": 6.063, "c": 12.591}, "sites": [["Cs", "2b", 0, 0, 0], ["Na", "2c", "1/3", "2/3", 0.25], ["Ce", "2d", "2/3", "1/3", 0.25], ["F", "12i", 0.017, 0.3901, 0.6553]], "relaxed_in": "r²SCAN", "starting_structure": "a calculated one from the Alexandria database"}, "values": {"r²SCAN_gap_without_the_coupling_eV": 3.53, "r²SCAN_gap_with_the_coupling_eV": 3.4, "valence_top_at": "near k = (0.33, 0.33, 0.08)", "conduction_bottom_at": "Γ", "valence_spin_splitting_meV": 0, "valence_spin_splitting_coefficient_α_eV_Å": 0, "conduction_spin_splitting_meV": 0, "conduction_spin_splitting_coefficient_α_eV_Å": 0}, "ground_state": {"method": "r²SCAN", "program": "dft", "energy_above_hull_meV_per_atom": 48, "magnetic_order": "none"}, "notes_on_the_results": {"notes": ["Without the coupling, neither edge is a threefold level that lies clear of the other bands, so no split-off energy is given."]}, "run_times": {"this_property": ["r²SCAN+SOC single point with band energies (18 atoms, 32 k-points, with a search for the band edges over many further k-points): 11 s on 16 vCPUs (Intel Xeon)."]}}